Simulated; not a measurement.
{"formula": "Mg8IrGa2", "space_group": "C2/m", "property": "Bader charges", "method": {"name": "r²SCAN, with Bader's analysis of the density", "program": "our DFT code", "known_error": "In our tests on over 100 crystals, our DFT code's and VASP's mean charges of an element differed by 0.01 e in the median, and by about 0.3 e at most, in perchlorates, where our DFT code's match a calculation with all the electrons."}, "notes": ["A Bader charge is not an oxidation state: in a salt it's usually smaller, and in an alloy it also counts how the atoms share the space.", "Our own script averages the atoms' charges, and gives any maximum of the density on a bond between two like atoms of a non-metal or metalloid to those atoms.", "Electrons between the atoms, as in an electride, count as an atom's unless the density has a maximum there.", "The values leave out spin–orbit coupling."], "structure": {"cell": {"a": 15.323, "b": 4.546, "c": 6.702, "beta": 114.18}, "sites": [["Mg", "4i", 0.1074, 0, 0.4252], ["Mg", "4i", 0.158, 0, 0.9214], ["Mg", "4i", 0.3197, 0, 0.7567], ["Mg", "4i", 0.4813, 0, 0.2114], ["Ir", "2a", 0, 0, 0], ["Ga", "4i", 0.3182, 0, 0.3247]], "relaxed_in": "r²SCAN", "starting_structure": "a calculated one from the Alexandria database"}, "values": {"mean_charges_e": {"Mg": 1.45, "Ir": -5.3, "Ga": -3.16}, "mean_basin_volumes_Å3": {"Mg": 7.6, "Ir": 59.1, "Ga": 46.7}}, "ground_state": {"method": "r²SCAN", "program": "our DFT code", "energy_above_hull_meV_per_atom": 33, "magnetic_order": "none"}, "run_times": {"this_property": ["Our DFT code, r²SCAN single point with Bader charges (11 atoms, 432 k-points): 15 s on 16 vCPUs (AMD EPYC)."]}}